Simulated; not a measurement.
{"formula": "Ti4O3N", "space_group": "Pm-3m", "property": "shifts of the vibrations at Γ with pressure", "method": {"name": "harmonic modes at Γ, from force constants by displacements in r²SCAN, in cells with 2% less and more volume, with the shape and atoms relaxed, in the same magnetic order", "program": "The DFT code, with our own scripts for the modes and their slopes", "known_error": "In our only test on a metal, Sb, the slope was nearly twice the measured one, while in 14 insulators without moments, half of 62 measured slopes, all under 10 cm⁻¹ per GPa, were met within 0.4."}, "notes": ["A Grüneisen parameter is −d ln ν/d ln V, and a slope is that times the frequency over the bulk modulus, both at zero pressure and 0 K.", "A line whose frequency is imaginary or zero is given no shift.", "In our tests, two codes' Grüneisen parameters differed by up to 0.15 for lines above 170 cm⁻¹, and mostly by up to 0.4 for those from 90 to 150, and none under 90 was compared. For a line near 90 cm⁻¹ that pressure softens fast, they were −5.9 and −4.4.", "A negative frequency is an imaginary one.", "The k-points can move a metal's low modes far: in our tests a denser mesh raised one by half in one metal, and made a large imaginary one real in another.", "The remaining notes are on the crystal's structure and ground state.", "Without a U, r²SCAN can turn an insulating oxide or halide with moments into a metal.", "r²SCAN can give a metal moments that are too large, or that the real one lacks, and can choose the wrong order."], "caution": "Some of these results are doubtful; see the notes after them.", "values": {"highest_mode_slope_cm-1_per_GPa": null, "highest_mode_gruneisen_parameter": null, "least_gruneisen_parameter_of_modes_from_50_cm-1": null, "modes": [{"frequency_cm-1": -251, "symmetry": "T1u", "allowed_in": "infrared", "gruneisen_parameter": null, "slope_cm-1_per_GPa": null, "kinetic_energy_and_motion": "Ti 72%, O 27%"}, {"frequency_cm-1": 129, "symmetry": "T2u", "allowed_in": "neither Raman nor infrared", "gruneisen_parameter": null, "slope_cm-1_per_GPa": null, "kinetic_energy_and_motion": "Ti 82%, O 18%"}, {"frequency_cm-1": 156, "symmetry": "T1u", "allowed_in": "infrared", "gruneisen_parameter": null, "slope_cm-1_per_GPa": null, "kinetic_energy_and_motion": "Ti 86%"}, {"frequency_cm-1": 451, "symmetry": "T1u", "allowed_in": "infrared", "gruneisen_parameter": null, "slope_cm-1_per_GPa": null, "kinetic_energy_and_motion": "O 73%, Ti 25%; stretches Ti–O"}, {"frequency_cm-1": 463, "symmetry": "T2u", "allowed_in": "neither Raman nor infrared", "gruneisen_parameter": null, "slope_cm-1_per_GPa": null, "kinetic_energy_and_motion": "O 82%, Ti 18%; stretches Ti–O"}, {"frequency_cm-1": 470, "symmetry": "T1u", "allowed_in": "infrared", "gruneisen_parameter": null, "slope_cm-1_per_GPa": null, "kinetic_energy_and_motion": "O 72%, Ti 28%; stretches Ti–O"}, {"frequency_cm-1": 530, "symmetry": "T1u", "allowed_in": "infrared", "gruneisen_parameter": null, "slope_cm-1_per_GPa": null, "kinetic_energy_and_motion": "N 82%; stretches Ti–N"}], "bulk_modulus_GPa": 229}, "structure": {"cell": {"a": 4.262}, "sites": [["Ti", "1a", 0, 0, 0], ["Ti", "3c", 0, 0.5, 0.5], ["O", "3d", 0.5, 0, 0], ["N", "1b", 0.5, 0.5, 0.5]], "relaxed_in": "r²SCAN", "starting_structure": "an ordered model of a disordered alloy, made by putting other elements into a structure from the Materials Project or the Crystallography Open Database and relaxing it with the learned potential PET-OMat"}, "ground_state": {"method": "r²SCAN", "program": "dft", "energy_above_hull_meV_per_atom": 207, "magnetic_order": "ferrimagnetic"}, "notes_on_the_results": {"notes": ["If it's really a metal, free electrons largely hide the infrared lines.", "An imaginary frequency means that in r²SCAN the crystal would distort along that vibration. Moving the atoms along the vibration at 251i cm⁻¹ would lower the space group to P4mm, R3m or Amm2, or further, depending on how its components are combined.", "No shift counts as a value, since the structure is unstable as calculated.", "Its harmonic spectrum, by frozen waves, has a mode of 248i cm⁻¹ at Γ, so the crystal may distort at 0 K, and all of this is for the undistorted structure. r²SCAN can invent an imaginary mode in a magnetic metal: in our test it gave a stable ferromagnet (hcp Co) a large one, in two programs."]}, "run_times": {"this_property": ["r²SCAN relaxation in a fixed cell, 3 runs (8 atoms, 1,024 k-points, spin-polarised, 1 step): 5 to 7 s each on 16 vCPUs (AMD EPYC), summing to 17 s.", "r²SCAN finite-difference Γ-point phonons with their ground state, 3 runs (8 atoms, 1,024 k-points, spin-polarised): 53 to 87 s each on 16 vCPUs (AMD EPYC), summing to 3.6 min.", "Together these used 62 vCPU-minutes."]}}